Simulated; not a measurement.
{"formula": "Mn6O7F5", "space_group": "C2", "property": "magnetic ground state among collinear orders", "method": {"name": "r²SCAN+U (U = 1.7 eV on Mn)", "program": "dft", "known_error": "On oxides and halides with a U in our tests, it told rightly whether a magnet has a net moment or is an antiferromagnet in 158 of 184, missed measured ordered moments by 0.3 μB on average, and gave an order to 10 of 11 that really have none. Its competing phases and elements may have used any of our builds. Put on one zero, their energies agreed within 0.13 meV per atom in nine of ten, but about one magnetic run in fifty ended in another state."}, "notes": ["The moments are spins alone, and a site's is that within a sphere whose radius is about 0.4 of its atom's shortest bond.", "A label such as Mn1 counts that element's sites, in the structure's order.", "In our tests on oxides, the gap in r²SCAN with a U missed measured ones by 0.5 eV on average, and was about as often too wide as too narrow."], "caution": "Some of these results are doubtful; see the notes after them.", "structure": {"cell": {"a": 9.184, "b": 6.28, "c": 7.443, "beta": 115.84}, "sites": [["Mn", "2a", 0, 0, 0], ["Mn", "2b", 0, 0.034, 0.5], ["Mn", "4c", 0.1667, 0.5311, 0.6743], ["Mn", "4c", 0.186, 0.5299, 0.1554], ["O", "2a", 0, 0.7037, 0], ["O", "4c", 0.158, 0.2265, 0.6631], ["O", "4c", 0.1579, 0.8387, 0.6678], ["O", "4c", 0.2195, 0.0199, 0.0537], ["F", "2a", 0, 0.3182, 0], ["F", "4c", 0.0788, 0.5306, 0.3851], ["F", "4c", 0.0931, 0.0338, 0.3193]], "relaxed_in": "r²SCAN+U (U = 1.7 eV on Mn)", "starting_structure": "a calculated one from the Materials Project"}, "values": {"magnetic_order": "antiferromagnetic", "kind_of_order_is_decided_in_this_method": true, "net_moment_μB_per_formula_unit": 0.0, "site_moments_μB": {"Mn1": [3.29, -3.29], "Mn2": [2.54, -2.54], "Mn3": [3.23, -3.23], "Mn4": [3.37, -3.37], "O1": [0.04, -0.04], "O2": [0.04, -0.04], "O3": [0.05, -0.05], "O4": [0.06, -0.06], "F2": [0.03, -0.03], "F3": [0.04, -0.04]}, "list_of_orders": [{"order": "the ground state's order (spins opposed in all of the Mn2–Mn4 pairs at 2.93 Å, none of the Mn1–Mn3 pairs at 2.99 Å, none of the Mn3–Mn4 pairs at 3.47 Å, all of the Mn2–Mn3 pairs at 3.47 Å, all of the Mn3–Mn4 pairs at 3.50 Å, all of the Mn2–Mn3 pairs at 3.52 Å and all of the Mn3–Mn4 pairs at 3.93 Å)", "energy_meV_per_magnetic_atom": -10.0}, {"order": "spins opposed in all of the Mn2–Mn4 pairs at 2.93 Å, none of the Mn1–Mn3 pairs at 2.99 Å, none of the Mn3–Mn4 pairs at 3.47 Å, all of the Mn2–Mn3 pairs at 3.47 Å, none of the Mn3–Mn4 pairs at 3.50 Å, all of the Mn2–Mn3 pairs at 3.52 Å and none of the Mn3–Mn4 pairs at 3.93 Å", "energy_meV_per_magnetic_atom": -2.3}, {"order": "parallel spins", "energy_meV_per_magnetic_atom": 0}]}, "ground_state": {"method": "r²SCAN+U", "program": "dft", "energy_above_hull_meV_per_atom": 45}, "notes_on_the_results": {"notes": ["By their coarse meshes of k-points, the list's energies can be several meV off.", "Another structure of this formula, one from the Materials Project in space group Cm, lies 18 meV per atom below the crystal.", "Spins are opposed in all of the Mn2–Mn4 pairs at 2.91 Å and in none of the Mn1–Mn3 pairs at 2.97 Å.", "This is the lowest state found from 29 collinear starts. The list's distances and energies, per Mn, are from rougher runs with fewer k-points, on the structure relaxed from parallel spins. With the two compared states relaxed and with the full k-points, this state lies 15.8 meV per Mn below parallel spins. The list leaves out further states, from +0.9 up.", "The electrons with a U may settle in several states, and this is the lowest that a search found in this cell."]}}